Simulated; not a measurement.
{"formula": "VPd5Pt2", "space_group": "Pbam", "property": "magnetic ground state among collinear orders", "method": {"name": "r²SCAN", "program": "dft", "known_error": "On metals of V to Ni other than oxides and halides in our tests, it told rightly whether a magnet has a net moment or is an antiferromagnet in 82 of 96, made strong magnets' net moments 14% too large on average, and gave moments to 13 of 22 that have no magnetic order. Its competing phases and elements may have used any of our builds. Put on one zero, their energies agreed within 0.13 meV per atom in nine of ten, but about one magnetic run in fifty ended in another state."}, "notes": ["The moments are spins alone, and a site's is that within a sphere whose radius is about 0.4 of its atom's shortest bond.", "A label such as Pd1 counts that element's sites, in the structure's order.", "The values with spin–orbit coupling rest on a further run, with no atom moved and the spins started along c. All the others leave it out.", "The polarisation is averaged over about 0.1 eV.", "Moments that are too large can reverse the polarisation's sign, as they do in iron.", "In our tests r²SCAN made most magnetic metals' net moments too large, a few by over half. A weak moment can be several times too large, and even a large one may not be real."], "caution": "Some of these results are doubtful; see the notes after them.", "values": {"magnetic_order": "ferromagnetic", "kind_of_order_is_decided_in_this_method": true, "net_moment_μB_per_formula_unit": 0.7, "magnetisation_T": 0.069, "site_moments_μB": {"V": 1.23, "Pd1": -0.1, "Pd2": -0.07, "Pd3": -0.09, "Pt": -0.13}, "spin_polarisation_at_fermi_level_percent": 33, "with_spin_orbit": {"sizes_of_spin_moments_μB": {"V": 1.23}, "net_spin_moment_μB_per_formula_unit": 0.84}, "without_it_on_the_same_k_points": {"sizes_of_spin_moments_μB": {"V": 1.23}, "net_spin_moment_μB_per_formula_unit": 0.77}, "list_of_orders": [{"order": "parallel spins", "energy_meV_per_magnetic_atom": 0}, {"order": "spins opposed in none of the V–V pairs at 3.88 Å, none at 5.52 Å and half at 6.16 Å", "energy_meV_per_magnetic_atom": 9.8}, {"order": "spins opposed in all of the V–V pairs at 3.88 Å, none at 5.52 Å and all at 6.16 Å", "energy_meV_per_magnetic_atom": 10.3}, {"order": "spins opposed in all of the V–V pairs at 3.88 Å, none at 5.52 Å and half at 6.16 Å", "energy_meV_per_magnetic_atom": 10.5}]}, "structure": {"cell": {"a": 5.519, "b": 11.008, "c": 3.882}, "sites": [["V", "2a", 0, 0, 0], ["Pd", "2c", 0, 0.5, 0], ["Pd", "4g", 0.0008, 0.2447, 0], ["Pd", "4h", 0.25, 0.1245, 0.5], ["Pt", "4h", 0.2412, 0.8809, 0.5]], "relaxed_in": "r²SCAN", "starting_structure": "a calculated one from the Alexandria database"}, "ground_state": {"method": "r²SCAN", "program": "dft", "energy_above_hull_meV_per_atom": 6}, "notes_on_the_results": {"notes": ["By their coarse meshes of k-points, the list's energies can be several meV off.", "This is the lowest state found from nine collinear starts. The list's distances and energies, per V, are from rougher runs with fewer k-points, on the structure relaxed from parallel spins. With the full k-points, and relaxed only where that promised a gain, the best other state (spins opposed in all of the pairs at 3.88 Å, none at 5.52 Å and all at 6.16 Å) lies 10.3 meV per V higher. The list leaves out further states, from +14.1 up."]}}